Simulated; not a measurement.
{"formula": "Ag2SeO4", "space_group": "Fddd", "property": "large polarons", "method": {"name": "r²SCAN, by Fröhlich's model and Feynman's solution of it, from the band masses, the Born charges and the vibrations at Γ", "program": "dft", "known_error": "In our tests on six simple semiconductors and halides, the electrons' coupling lay within 20% of the value that follows from measurements in five (listed by Devreese, arXiv:cond-mat/0004497) and was half of it in CuCl (whose measured phonon we took from memory), and holes, edges of d or f bands and compounds of Pb, Bi or Po weren't tested."}, "notes": ["Spin–orbit coupling is left out. Where the edge is made of the p, d or f levels of Se, it can change a mass severalfold, and the other values change with the mass.", "Masses are in electron masses, at the polar phonons' energy from each band edge, and α is the Fröhlich coupling. The model leaves out short-range forces, which can trap a carrier whatever its α.", "Here k is in the reciprocal vectors of the cell that is given.", "The remaining notes are on the crystal's structure and ground state.", "r²SCAN puts Cu's and Ag's filled d levels too high, so such a compound's gap is typically 0.8 to 1.5 eV too narrow, and can close."], "caution": "Some of these results are doubtful; see the notes after them.", "values": {"electron_frohlich_coupling": 2.23, "electron_polaron_binding_meV": 63, "electron_polaron_mass_m_e": 0.55, "hole_frohlich_coupling": null, "hole_polaron_binding_meV": null, "hole_polaron_mass_m_e": null, "mean_longitudinal_polar_phonon_meV": 27}, "structure": {"origin_choice": 2, "cell": {"a": 5.818, "b": 11.063, "c": 12.824}, "sites": [["Ag", "16f", 0.125, 0.427, 0.125], ["Se", "8a", 0.125, 0.125, 0.125], ["O", "32h", 0.0347, 0.2856, 0.4492]], "relaxed_in": "r²SCAN", "starting_structure": "a measured one from the Crystallography Open Database"}, "ground_state": {"method": "r²SCAN", "program": "dft", "energy_above_hull_meV_per_atom": 0, "magnetic_order": "none"}, "notes_on_the_results": {"notes": ["ε∞ is 3.89 and ε₀ is 9.69, and 1/ε∞ − 1/ε₀, as a mean over directions, is 0.151. The longitudinal polar modes that screen most lie between 13 and 105 meV. One mean stands for them only roughly.", "Electrons, at Γ: the conductivity mass is 0.36, and α uses ⟨√m⟩² = 0.36. Summed over the polar modes, α is 2.23, and with a mean phonon of 27 meV the length √(ħ/2mω) is 19.7 Å. The polaron is bound by 62.7 meV, and its mass is 0.55.", "Holes, at a point near k = (0, 0, 0.8): the conductivity mass is 1.7, and α uses ⟨√m⟩² = 1.8. Summed over the polar modes, α is 4.98, and with a mean phonon of 28 meV the length √(ħ/2mω) is 8.7 Å. The polaron is bound by 148 meV, and its mass is 8.6. None of these numbers for the holes counts as a value, since in r²SCAN another valley at a point near k = (0.19, 0.49, 1), or a flat stretch of the band, lies within 0.05 eV of their edge, and the model leaves that out.", "With so narrow a calculated gap, ε∞ and a light band's mass can be far off, and the polarons' values with them.", "The remaining notes are on the crystal's structure and ground state.", "Its cell's b ends 6% longer than in the measured structure from which it began, which is beyond the usual error."]}, "run_times": {"this_property": ["r²SCAN DFPT Γ-point phonons, permittivity and Born charges with their ground state (14 atoms, 108 k-points, further k-points of its own for the field's response): 81 s on 16 vCPUs (AMD EPYC).", "r²SCAN single point with band energies, 4 runs (14 atoms, 108 k-points): from 14 s (bands at 34 k-points) to 22 s (bands at 56 k-points) on 4 vCPUs (AMD EPYC), summing to 68 s.", "r²SCAN single point with band energies (14 atoms, 108 k-points, bands at 105 k-points): 10 s on 16 vCPUs (Intel Xeon).", "Together these used 29 vCPU-minutes."]}}